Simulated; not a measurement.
{"material": "amorphous Si₅₀Al₃₅Sr₁₅ oxynitride with 11% N", "nominal_atomic_percent": {"Al": 13.53, "N": 6.75, "O": 54.61, "Si": 19.32, "Sr": 5.8}, "how_its_cells_were_made": "The learned potential PET-MAD-S 1.6 cooled 6 melts of about 99 atoms (starting temperature 3800 to 4500 K) at 84 to 98 K/ps, with its pressure corrected to DFT's, to 45% of their starting temperature, and then to 300 K in a few ps. VASP, in r²SCAN+rVV10 without spin, then relaxed each glass's atoms and volume at 0 K. Springs kept the hot anions from pairing. So fast a quench leaves more disorder than a real glass has, and the composition may really crystallise or unmix.", "cells": 6, "density": {"method": "The volume that VASP's r²SCAN+rVV10 gave after the learned potential's quench.", "known_error": "It was 4% from the measured density (root mean square) in 45 oxide glasses and dense films.", "g_per_cm3": 2.94}, "thermal_conductivity": {"method": "Calculated by the harmonic theory of Allen and Feldman, in r²SCAN+rVV10 without spin, by our plane-wave PAW DFT code. That relaxed each cell's atoms again at its volume, to 0.003 eV/Å, and found its force constants by perturbation theory, at 500 eV and Γ. They were interpolated to 4×4×4 wavevectors, with the long-ranged forces of the Born charges. A mode's diffusivity sums its couplings to the others by the heat flux, and we gave that sum's delta function a Gaussian's standard deviation of 1.4 to 1.5 meV, which is four spacings of the lower half of the modes. The modes have Bose–Einstein statistics, and the structure is frozen at every temperature. Anharmonicity, the long free paths of sound waves, any electrons' heat and a film's interfaces are left out.", "known_error": "It usually reads low, and it failed its check on films. For about 55 bulk oxide glasses at room temperature, it gave a median 0.8 of the measured value, and 0.65 to 1.1 for eight in ten. About a quarter of those were measured as diffusivities, which we multiplied by our own heat capacities. For 19 oxide and nitride films the median was 0.8 too, but that range was 0.5 to 1.6, and it predicted the changes between one laboratory's films no better than assuming none. In–Zn and In–Ga–Zn oxides read 0.45 to 0.75, and no oxide of Hf or Zr could be checked. Other temperatures are nearly unchecked, and the cold values can be much lower still, as Si₃N₄'s was at 100 K.", "numerical_tests": "In tests on three to fourteen oxide cells each, other k-points, a higher cutoff or HSE06 moved the value at 300 K by under 2%. Twice the atoms moved Al₂O₃'s by 2%, and SiO₂'s by −1 ± 8%. VASP's force constants, with our own sum, agreed within 3% in two cells.", "at_300_k_w_per_m_k": 0.857, "its_standard_error_over_the_cells": 0.02, "by_cell_at_300_k_w_per_m_k": {"1": 0.84, "2": 0.89, "3": 0.835, "4": 0.921, "5": 0.883, "6": 0.775}, "thermal_diffusivity_at_300_k_mm2_per_s": 0.442, "by_temperature_w_per_m_k": {"100 K": 0.401, "150 K": 0.574, "200 K": 0.699, "250 K": 0.79, "300 K": 0.857, "400 K": 0.948, "500 K": 1.0, "600 K": 1.04}}, "minimum_thermal_conductivity": {"method": "Cahill and Pohl's formula, for comparison, with the speeds of sound from Voigt's averages of VASP's r²SCAN+rVV10 elastic constants. For those a learned potential proposed how the ions follow a strain.", "known_error": "For about 75 oxides and nitrides, the value at 300 K was a median 1.0 times the measured one, and 0.7 to 1.6 for eight in ten. Such cells' Young's moduli average about a fifth under the measured ones, so the speeds are probably a tenth low.", "longitudinal_and_transverse_speeds_km_per_s": [6.08, 3.45], "at_300_k_w_per_m_k": 1.1, "at_high_temperature_w_per_m_k": 1.3}, "thermodynamics": {"method": "Our harmonic sums over the same r²SCAN+rVV10 modes of our DFT code, at constant volume.", "known_error": "They weren't checked against measurements. They leave out anharmonicity, expansion, the glass transition and the configurational entropy.", "heat_capacity_j_per_g_k": {"100 K": 0.238, "150 K": 0.373, "200 K": 0.487, "250 K": 0.582, "300 K": 0.66, "400 K": 0.774, "500 K": 0.848, "600 K": 0.898}, "vibrational_entropy_at_300_k_j_per_k_and_mole_of_atoms": 15.1, "zero_point_energy_mev_per_atom": 94.3}, "vibrations": {"method": "Our sums over the same harmonic r²SCAN+rVV10 modes and Allen–Feldman diffusivities of our DFT code, with the cells pooled. A participation ratio is 1 where all atoms share a mode's energy equally.", "known_error": "They weren't checked against measurements. In four cells of various glasses, VASP's wavenumbers agreed within about 5 cm⁻¹ (root mean square). So small a cell describes the lowest band poorly, and overstates a localised mode's participation ratio.", "columns": ["per cent of the modes", "their mean diffusivity in mm²/s", "per cent of the conductivity at 300 K", "their mean participation ratio at Γ", "per cent of the infrared intensity at Γ, by the Born charges of every cell"], "by_wavenumber_per_cm": {"0 to 100": [6.2, 0.705, 15.6, 0.16, 0.6], "100 to 200": [13.0, 0.576, 25.6, 0.38, 1.9], "200 to 300": [13.0, 0.507, 21.0, 0.47, 2.7], "300 to 400": [13.0, 0.44, 16.2, 0.46, 5.4], "400 to 500": [11.2, 0.336, 9.3, 0.44, 8.9], "500 to 600": [7.8, 0.283, 4.5, 0.36, 6.1], "600 to 700": [7.5, 0.269, 3.4, 0.31, 7.9], "700 to 800": [6.5, 0.185, 1.7, 0.25, 9.3], "800 to 900": [5.0, 0.12, 0.6, 0.13, 14.4], "900 to 1000": [7.0, 0.163, 0.9, 0.15, 20.8], "1000 to 1100": [6.3, 0.207, 0.8, 0.16, 14.4], "1100 to 1200": [3.1, 0.211, 0.3, 0.09, 6.9], "1200 to 1300": [0.3, 0.078, 0.0, 0.03, 0.7]}}, "dielectric_response": {"method": "Perturbation theory in r²SCAN+rVV10 by our DFT code, on a shifted 2×2×2 mesh, with the ions' part from the harmonic modes at Γ. One soft mode can dominate that part in a cell, so these are medians over every cell.", "known_error": "These weren't themselves checked against measurements. In 356 oxide cells both constants were a median 2% above those of a method in VASP, whose static constant erred by about 25% against measured oxides. That one was 1.6 to 1.8 times too high for five of nine films with much La or Zr, and only 0.4 to 0.6 of the four highest measured constants, those of Nb₂O₅, SrTa₂O₆, LaLuO₃ and a bismuth borate.", "electronic_dielectric_constant": 2.61, "static_dielectric_constant": 6.9, "mean_born_charges_e": {"Al": 2.66, "N": -2.02, "O": -1.75, "Si": 3.08, "Sr": 2.45}}, "run_times": ["r²SCAN+rVV10 relaxation, perturbation theory with a field and Allen–Feldman sums in our DFT code, 6 runs (96 to 101 atoms): 338 to 417 s each on 16 vCPUs (AMD EPYC)."]}